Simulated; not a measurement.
{"formula": "Ti2CS", "space_group": "P6_3/mmc", "property": "Seebeck coefficient against doping and temperature", "of": {"carriers": "electrons"}, "method": {"name": "Boltzmann equation at a constant relaxation time, on HSE06's bands with spin–orbit coupling, as our own script fitted them to its levels and r²SCAN's", "program": "The DFT code and BoltzTraP2 26.3.1", "known_error": "In our tests on five undoped semimetals at 300 K, it had the wrong sign in two, and missed the measured coefficients by 8 to 79 μV/K, while it gave another, Fe₂VAl, a false gap of about 1 eV. In later tests with the DFT code on ScAs and WSi₂, whose bands overlap by over 1 eV, it had the right signs, and missed their small coefficients by up to 7 μV/K. Our only test on a doped crystal whose bands overlap by over 0.1 eV in r²SCAN was Cu₃SbSe₄, which is really a semiconductor, and there it missed measured coefficients by up to 370 μV/K."}, "notes": ["Each mass is that of one parabolic band with as many electrons and the same conductivity or Seebeck coefficient. Those are of the electrons alone, and count the undoped crystal's own among them.", "The values without an axis are for grains of all orientations side by side.", "While one sign of carrier conducts, the coefficient depends on how the relaxation time changes with energy, and not on its length. The second set of values has scattering in proportion to the density of states, which in doped crystals missed measurements by more, nearly always falling short, and sometimes had the wrong sign. Among undoped semimetals it had the measured sign in CoSi, NbP, NbAs, TaAs and ScAs, but on r²SCAN's bands not in Fe₂VAl.", "Doping only moves the Fermi level in the static crystal's bands, which is crude at 10²¹ per cm³. Phonon drag and polarons are left out, and whether the crystal can be so doped or so heated isn't calculated."], "caution": "Some of these results are doubtful; see the notes after them.", "values": {"seebeck_coefficient_microvolt_per_K": null}, "structure": {"cell": {"a": 3.203, "c": 11.222}, "sites": [["Ti", "4f", "1/3", "2/3", 0.599], ["C", "2a", 0, 0, 0], ["S", "2c", "1/3", "2/3", 0.25]], "relaxed_in": "r²SCAN", "starting_structure": "a measured one from the Crystallography Open Database"}, "ground_state": {"method": "r²SCAN", "program": "dft", "energy_above_hull_meV_per_atom": 0, "magnetic_order": "none"}, "notes_on_the_results": {"notes": ["The interpolation puts a band edge 48 meV beyond every calculated level, which is more than our check allows. So the figures are only a guide, and aren't counted as this crystal's values.", "The bands are r²SCAN's, corrected by a fit to HSE06's own levels at 50 k-points. Near the edges the fit misses a point that is left out of it by about 7 meV, on average.", "The bands have an overlap of 1.11 eV, against an overlap of 0.87 eV in r²SCAN with spin–orbit coupling. A narrow gap or an overlap can change much with the method, and these results with it.", "Within 0.3 eV of their bottom, the conduction bands have minima at a point near k = (0.19, 0.19, 0) (6 valleys) and at Γ (one valley, 0.29 eV higher). Here k is in the reciprocal axes of the conventional cell. Valleys with a barrier of under 15 meV between them count as one.", "BoltzTraP2 interpolated the bands from 734 k-points that symmetry leaves distinct, and misses further points in and around the overlap by about 8 meV.", "If the real crystal has a gap, even HSE06 may leave it too narrow or closed, since the structure was relaxed without one, which can move the bonds that set it.", "The undoped crystal's own electrons and holes change the coefficient by 10 μV/K or more up to 10²¹ per cm³ at 300 K, up to 10²¹ at 600 K and up to 10²¹ at 900 K, and the second set's often at heavier doping and lower temperature too. Those values hang on the overlap, and on giving electrons and holes the same relaxation time.", "The undoped values hang on the overlap, and the coefficient above all on the assumption that electrons and holes have the same relaxation time. At 300, 600 and 900 K the two sets disagree even in its sign, so the bands alone don't settle it.", "The highest power factor is sought among the dopings of 10¹⁷ to 10²¹ per cm³ that give the coefficient the carriers' own sign, and leave the Fermi level within 0.5 eV of the overlap. At 300, 600 and 900 K it is still rising at one of those limits. At 300, 600 and 900 K its coefficient is under 100 μV/K in size, so the carriers' own conduction of heat would leave a poor thermoelectric."]}, "run_times": {"this_property": ["r²SCAN+SOC single point with band energies, 10 runs (8 atoms, 676 k-points): from 9 s (bands at 14 k-points) to 19 s (bands at 112 k-points) on 16 vCPUs (AMD EPYC), summing to 2.5 min.", "Gaussian-process model of a hybrid's correction to the bands, 3 runs: 2 to 3 s each on 4 vCPUs (AMD EPYC), summing to 7 s.", "HSE06+SOC single point with band energies, 2 runs (8 atoms, 72 k-points, light settings): 4.3 min (bands at 16 k-points) and 5.3 min (bands at 20 k-points) on 16 vCPUs (AMD EPYC).", "BoltzTraP2, band interpolation and Boltzmann transport (8 atoms, 12 bands, 734 irreducible k-points): 85 s on 4 vCPUs (AMD EPYC).", "BoltzTraP2, band interpolation and search for valleys (8 atoms, 12 bands, 734 irreducible k-points): 66 s on 4 vCPUs (AMD EPYC).", "Together these used 3.4 vCPU-hours."]}}